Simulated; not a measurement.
{"reaction": "CH3Br → CH3 + Br", "what": "Loss of Br from bromomethane as a radical, in the gas", "about": "Each species is calculated as one uncharged molecule in vacuum, in its lowest form found, whatever its form in a real solid, liquid or vapour. Molecules are chosen to fill series, and some have never been made.", "series": ["Loss of Br from MH3Br as a radical, in the gas", "Loss of X from CH3X as a radical, in the gas", "Loss of Br from CBrₙH₄₋ₙ as a radical, in the gas"], "method": {"program": "The DFT code, in Gaussian basis sets, with all electrons and scalar relativity (X2C).", "structures": "Shapes, conformers and spins were searched with the learned potential OrbMol-v2. The lowest few of each spin were then relaxed in PBE0-D3(BJ), which also gave the harmonic vibrations. That used x2c-TZVPPall on C and H, and the energies' basis on other atoms.", "energies": "Single points on those structures, each with a search for lower electronic states, in x2c-TZVPPall (quadruple zeta from K on) with added diffuse functions, and with no counterpoise correction. Open shells are unrestricted, and so is a singlet where that lowers it. Each species has the spin that is lowest in ωB97M-V, which is the main method. ωB97M(2) is a double hybrid.", "CCSD(T)": "On restricted Hartree–Fock orbitals, in x2c-TZVPPall, plus MP2's change on going to x2c-QZVPPall with added diffuse functions. Hf to Hg instead have cc-pwCVTZ-PP and cc-pwCVQZ-PP, with core potentials. The valence is correlated, with any shells just under it, and the rest is frozen. It isn't extrapolated to a complete basis.", "thermal_terms": "An ideal gas at 1 bar, of rigid rotors with PBE0-D3(BJ)'s unscaled harmonic vibrations. The entropy of modes under about 100 cm⁻¹ is damped by Grimme's formula. Only one conformer counts, so entropies and free energies of floppy molecules are rough. All the methods share these terms, and the spin–orbit shift.", "charges_and_bond_orders": "Intrinsic charges and spin populations come from the DFT code's own form of intrinsic atomic orbitals, and bond orders are Wiberg–Mayer indices in similar orbitals.", "spin_orbit_coupling": "Only degenerate radicals' first-order lowering is counted, from their PBE0 orbitals, or for a free atom from the DFT code's built-in PBE atom."}, "check_against_measurements": "On 36 measured main-group bond enthalpies (nearly all to H, halogens or alkyls, and none of them to Ga or In), ωB97M-V is off by a mean of 10 kJ/mol (3.1%), and passes the marks that were set beforehand. Its changes between like molecules are 18% off, and 40 of the 40 clear ones have the right sign. The other methods' mean errors are PBE0-D3(BJ) 4.7% on 39, r²SCAN-D4 5.4% on 39, ωB97M(2) 3.3%, CCSD(T) 3.3% on 38. Cases that the two ωB97M functionals were probably fitted to don't count for those.", "check_of_the_search": "Of 139 random reactions that were searched again, with 2.5 times the effort and other random starts, 0 of 263 species and 2 of 32 saddles came out over 4 kJ/mol lower. The largest fall in a barrier was 41 kJ/mol (13%). The reaction enthalpies moved by a mean of 0.1 kJ/mol (0.04%). That leaves out 1 whose repeat hadn't ended.", "products_less_reactants": {"enthalpy_at_298_K_kJ_per_mol": {"ωB97M-V": 285.4, "PBE0-D3(BJ)": 289.2, "r²SCAN-D4": 276.4, "ωB97M(2)": 293.0, "CCSD(T)": 287.4}, "agreement": "The 5 values agree on its sign. They span 17 kJ/mol, or 6% of ωB97M-V's.", "its_parts_kJ_per_mol": {"ωB97M-V electronic energy": 314.2, "spin–orbit shift": -15.4, "PBE0-D3(BJ) zero-point energy": -19.5, "heating to 298 K": 6.1}, "PBE0-D3(BJ)_entropy_at_298_K_J_per_mol_K": 124, "ωB97M-V_Gibbs_energy_at_1_bar_kJ_per_mol": {"298 K": 248, "500 K": 222, "700 K": 196}, "D3(BJ)_dispersion's_part_of_PBE0's_value_kJ_per_mol": 3.6}, "the_broken_bond_in_PBE0-D3(BJ)": {"ligand": "Br", "distances_Å": {"C–Br": 1.932}, "bond_order": 1.01, "relaxed_force_constant_N_per_m": 270, "ligand's_intrinsic_charge_e": -0.07, "ligand's_Bader_charge_e": -0.15, "electronic_energy_to_part_the_unrelaxed_fragments_kJ_per_mol": 341, "their_relaxation_afterwards_kJ_per_mol": {"the rest": -23, "the ligand": 0}}, "ceilings_on_the_rate": {"method": "A rough ceiling, as no path was searched: the equilibrium constant, times the rate at which the two products would rejoin if every collision of hard spheres 5 Å across did so, and at most kT/h. A barrier to rejoining, a change of spin or the need to line up makes the real rate lower, perhaps by powers of ten. It's the forward rate alone, in the high-pressure limit, so a small molecule at a reactor's pressure can be far slower, and a surface far faster. The rates aren't checked against measurements, and an error of 10 kJ/mol changes one 8-fold at 300 °C. The methods share their entropies, whose error can be tenfold too, and isn't in the spread.", "200 °C": {"log10_of_the_rate_per_s": {"ωB97M-V": -14.9, "PBE0-D3(BJ)": -15.3, "r²SCAN-D4": -13.9, "ωB97M(2)": -15.8, "CCSD(T)": -15.1}, "spread_across_methods_in_powers_of_ten": 1.8, "in_ωB97M-V": {"set_by": "the products' parting", "ΔH_kJ_per_mol": 288, "log10_of_the_prefactor_of_exp(−ΔH/RT)_per_s": 16.9}}, "300 °C": {"log10_of_the_rate_per_s": {"ωB97M-V": -9.4, "PBE0-D3(BJ)": -9.8, "r²SCAN-D4": -8.6, "ωB97M(2)": -10.1, "CCSD(T)": -9.6}, "spread_across_methods_in_powers_of_ten": 1.5, "in_ωB97M-V": {"set_by": "the products' parting", "ΔH_kJ_per_mol": 289, "log10_of_the_prefactor_of_exp(−ΔH/RT)_per_s": 16.9}}, "400 °C": {"log10_of_the_rate_per_s": {"ωB97M-V": -5.5, "PBE0-D3(BJ)": -5.8, "r²SCAN-D4": -4.8, "ωB97M(2)": -6.1, "CCSD(T)": -5.7}, "spread_across_methods_in_powers_of_ten": 1.3, "in_ωB97M-V": {"set_by": "the products' parting", "ΔH_kJ_per_mol": 289, "log10_of_the_prefactor_of_exp(−ΔH/RT)_per_s": 16.9}}}, "species": [{"species": "CH3Br", "name": "bromomethane", "formula": "CH3Br", "spin": "singlet", "starts_relaxed": {"by the learned potential": 16, "by DFT, until clearly higher": 3}, "in_PBE0-D3(BJ)": {"bonds_to_the_centre": [{"ligand": "H", "count": 3, "distances_Å": {"C–H": 1.085}, "bond_order": 0.94, "relaxed_force_constant_N_per_m": 549, "ligand's_intrinsic_charge_e": 0.21}, {"ligand": "Br", "count": 1, "distances_Å": {"C–Br": 1.932}, "bond_order": 1.01, "relaxed_force_constant_N_per_m": 270, "ligand's_intrinsic_charge_e": -0.07}], "angles_degrees": {"Br–C–H": [108], "H–C–H": [111]}, "centre's_charge_e": {"intrinsic": -0.57, "Bader": 0.0}, "dipole_moment_D": 1.84, "highest_filled_level_eV": -7.93, "orbital_gap_eV": 7.49, "zero_point_energy_kJ_per_mol": 97.7, "entropy_at_298_K_J_per_mol_K": 246, "strongest_harmonic_infrared_bands_[cm⁻¹,km/mol]": [[631, 10], [965, 9], [1328, 15], [1469, 13], [3096, 15]], "atoms_Å": "C 0.000 0.000 0.000; H 0.785 -0.595 -0.455; H 0.281 1.047 0.043; H -0.250 -0.376 0.987; Br -1.575 -0.147 -1.109"}}, {"species": "CH3", "name": "methyl radical", "formula": "CH3", "spin": "doublet", "⟨S²⟩_in_ωB97M-V": 0.753, "starts_relaxed": {"by the learned potential": 16, "by DFT, until clearly higher": 3}, "in_PBE0-D3(BJ)": {"bonds_to_the_centre": [{"ligand": "H", "count": 3, "distances_Å": {"C–H": 1.079}, "bond_order": 0.96, "relaxed_force_constant_N_per_m": 578, "ligand's_intrinsic_charge_e": 0.2}], "angles_degrees": {"H–C–H": [120]}, "centre's_charge_e": {"intrinsic": -0.59, "Bader": -0.12}, "centre's_intrinsic_spin_population": 1.09, "dipole_moment_D": 0.0, "highest_filled_level_eV": -6.82, "orbital_gap_eV": 5.2, "zero_point_energy_kJ_per_mol": 78.2, "entropy_at_298_K_J_per_mol_K": 195, "strongest_harmonic_infrared_bands_[cm⁻¹,km/mol]": [[525, 82], [1400, 7], [3311, 7]], "atoms_Å": "C 0.000 0.000 0.000; H 0.547 -0.641 -0.674; H -0.046 1.063 -0.183; H -0.502 -0.422 0.857"}}, {"species": "Br", "name": "bromine atom", "formula": "Br", "smiles": "[Br]", "spin": "doublet", "⟨S²⟩_in_ωB97M-V": 0.752}], "run_times": ["search over shapes, conformers and spins, with the learned potential OrbMol-v2, 2 runs (4 to 5 atoms): 8 to 15 s each on 4 vCPUs (AMD EPYC).", "PBE0-D3(BJ) relaxations and vibrations, in the DFT code, 3 runs (1 to 5 atoms): 7 to 55 s each on 4 vCPUs (AMD EPYC, Intel Xeon).", "single points in four functionals, with PBE0's charges and bond orders, in the DFT code, 3 runs (1 to 5 atoms): 12 to 28 s each on 4 vCPUs (AMD EPYC, Intel Xeon).", "CCSD(T) in a triple-zeta basis, and MP2 in a quadruple-zeta one, in the DFT code, 3 runs (1 to 5 atoms): 4 to 13 s each on 4 vCPUs (AMD EPYC).", "PBE0-D3(BJ) single points of the two unrelaxed fragments, in the DFT code (4 atoms): 4 s on 4 vCPUs (AMD EPYC)."]}